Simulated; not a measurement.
{"formula": "Rh2IrAl", "space_group": "I4/mmm", "property": "plasma frequency and Fermi velocity", "method": {"name": "r²SCAN", "program": "The DFT code and BoltzTraP2 26.3.1", "known_error": "In our tests on 28 metals, its plasma frequencies missed the measured ones by 13% in the median and were mostly too high, most of all in the magnets Fe and FeSn, at 1.7 and 2.6 times the measured."}, "notes": ["BoltzTraP2 interpolated the bands from 851 irreducible k-points. The sums over the Fermi surface are at 300 K, without spin–orbit coupling. The plasma frequency is Drude's, unscreened. All electrons are taken to have one mean free path λ, which isn't calculated. Correlations that make electrons heavier are left out."], "structure": {"cell": {"a": 3.82, "c": 7.543}, "sites": [["Rh", "4d", 0, 0.5, 0.25], ["Ir", "2a", 0, 0, 0], ["Al", "2b", 0, 0, 0.5]], "relaxed_in": "r²SCAN", "starting_structure": "a calculated one from the Alexandria database"}, "values": {"plasma_frequency_eV": 3.39, "rms_fermi_velocity_1e5_m_per_s": 3.6, "resistivity_times_mean_free_path_1e-16_ohm_m2": 17.9, "lowest_plasma_frequency_eV": 3.38, "highest_plasma_frequency_eV": 3.41, "resistivity_times_mean_free_path_along_best_axis_1e-16_ohm_m2": 17.4, "resistivity_times_mean_free_path_along_worst_axis_1e-16_ohm_m2": 19.1}, "ground_state": {"method": "r²SCAN", "program": "dft", "energy_above_hull_meV_per_atom": 90, "magnetic_order": "none"}, "notes_on_the_results": {"notes": ["The plasma frequency is 3.38 eV in the ab plane and 3.41 along c, with a root mean square of 3.39. On their own k-mesh, these sums have 0.47 states per eV and atom at the Fermi level.", "The resistivity times λ is 17.4 × 10⁻¹⁶ Ω m² in the ab plane and 19.1 along c, with a harmonic mean of 17.9."]}, "run_times": {"this_property": ["r²SCAN single point with band energies, 5 runs (4 atoms, 800 k-points): from 16 s (bands at 163 k-points) to 18 s (bands at 320 k-points) on 4 vCPUs (Intel Xeon), summing to 83 s.", "BoltzTraP2, band interpolation and Boltzmann transport, 3 runs (4 atoms, 6 bands): from 9 s (163 irreducible k-points) to 12 s (851 irreducible k-points) on 4 vCPUs (Intel Xeon), summing to 31 s.", "Together these used 7.6 vCPU-minutes."]}}